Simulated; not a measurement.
{"formula": "Ag2CdGeS4", "space_group": "Pmn2_1", "property": "point defect", "of": {"defect": "Sb on Ge's site"}, "method": {"name": "HSE06 supercell at one k-point, with the atoms held where r²SCAN left them after a search in PBEsol, and corrected for its size", "program": "VASP 6.6.1, with our DFT code for the band gap and the permittivities, and pydefect 0.10.1 for the correction", "known_error": "Twenty donors' levels were 0.13 eV from measured ones on average, but the eight deeper than 0.1 eV were 0.3 off and the worst 1.2."}, "notes": ["Charges from +1 to −1 were calculated, in a supercell of 48 atoms whose images lie 9.7 Å apart. There, at one mean-value k-point, away from Γ, VASP relaxed nine defect structures with PBEsol, and then, with r²SCAN, the best at each charge that the defect held. A relaxation stops, often at its first step in the second functional, once it is predicted to gain under 4 meV more in the first or 8 meV in the second, and that gain is counted. One that runs out of steps may have up to 50 meV left. The size correction (after Kumagai and Oba) uses a static permittivity of 8.6 to 9.6 by axis.", "Only the nearest neighbours are listed, so longer bonds may be left out.", "The remaining notes are on the crystal's structure and ground state.", "r²SCAN puts Cu's and Ag's filled d levels too high, so such a compound's gap is typically 0.6 to 1.1 eV too narrow, and can close."], "caution": "Some of these results are doubtful; see the notes after them.", "structure": {"cell": {"a": 7.79, "b": 7.096, "c": 6.656}, "sites": [["Ag", "4b", 0.242, 0.1725, 0], ["Cd", "2a", 0, 0.3583, 0.4812], ["Ge", "2a", 0, 0.6734, 0.9847], ["S", "2a", 0, 0.3809, 0.8657], ["S", "2a", 0, 0.68, 0.319], ["S", "4b", 0.2317, 0.8308, 0.8778]], "relaxed_in": "r²SCAN", "starting_structure": "a calculated one from the Materials Project"}, "values": {"host_band_gap_eV": 1.76, "stable_charges": [1, 0, -1], "transition_levels": [{"charges": "+1/0", "above_valence_band_eV": 1.34, "below_conduction_band_eV": 0.42}, {"charges": "0/-1", "above_valence_band_eV": 1.45, "below_conduction_band_eV": 0.3}]}, "ground_state": {"method": "r²SCAN", "program": "our DFT code", "energy_above_hull_meV_per_atom": 0, "magnetic_order": "none"}, "notes_on_the_results": {"notes": ["VASP then ran HSE06 on three of the defect's structures and on the perfect cell, with the atoms held. Those are the states that were stable in r²SCAN or might become so, and the hybrid hasn't tested any other charge. The valence-band top is the perfect cell's highest level, moved by r²SCAN's step from its k-point to the true top, and the gap of 1.8 eV is HSE06's by our DFT code.", "As the Fermi level rises through the gap, the defect's charge goes from +1 to 0, then −1. (+1/0) lies 1.34 eV above the valence-band top and 0.42 eV below the conduction-band bottom. (0/−1) lies 1.45 eV above the valence-band top and 0.30 eV below the conduction-band bottom.", "Counting from the valence-band top, the study from r²SCAN's energies, in the same gap, has (+1/0) at 1.15 eV; (0/−1) at 1.35 eV.", "At a charge of +1, it has 4 S at 2.37 Å, where Ge had 4 S at 2.23 Å. At a charge of 0, with one unpaired electron and 86% of the atoms' spin on four S and one Sb, it has 4 S at 2.49 to 2.51 Å, where Ge had 4 S at 2.23 Å. At a charge of −1, it has 4 S at 2.53 to 2.62 Å, where Ge had 4 S at 2.23 Å, and lies 0.5 Å off the site.", "The charge 0 is stable by only 0.05 eV, which is within this method's error, so it may not be stable at all.", "Another form of this crystal is 3 meV per atom lower, so this one may be unstable to a distortion that this supercell can't hold."]}, "run_times": {"this_property": ["Our DFT code, r²SCAN single point (16 atoms, 36 k-points): 12 s on 4 vCPUs (AMD EPYC).", "Our DFT code, HSE06 single point (16 atoms, 54 k-points): 1.9 min on 16 vCPUs (AMD EPYC).", "Our DFT code, r²SCAN single point with band energies (16 atoms, 54 k-points, bands at 4 k-points): 22 s on 4 vCPUs (AMD EPYC).", "Our DFT code, r²SCAN DFPT Γ-point phonons, permittivity and Born charges with their ground state (16 atoms, 72 k-points, 294-point k-mesh for the density and further k-points of its own for the field's response): 6.5 min on 16 vCPUs (Intel Xeon).", "pydefect, finite-size charge corrections, 17 runs: 2 to 3 s each on 4 vCPUs, summing to 38 s.", "Its runs, timed or not, include those on the perfect crystal, and the semilocal search for the defect's structures."]}}